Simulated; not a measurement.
{"formula": "MnInPuCl6", "space_group": "P-31c", "property": "magnetic ground state among collinear orders", "method": {"name": "r²SCAN+U (U = 1.7 eV on Mn and 1 eV on Pu)", "program": "dft", "known_error": "On oxides and halides with a U in our tests, it told rightly whether a magnet has a net moment or is an antiferromagnet in 158 of 184, missed measured ordered moments by 0.3 μB on average, and gave an order to 10 of 11 that really have none."}, "notes": ["The moments are spins alone, and a site's is that within a sphere whose radius is about 0.4 of its atom's shortest bond.", "The values with spin–orbit coupling rest on a further run, with no atom moved and the spins started along c. All the others leave it out. A small change in an actinide's spin doesn't show that the coupling matters little.", "The moments on plutonium are the spins alone, without the orbital moment, which opposes the spin and is usually as large or larger. The real moments on plutonium, and their order, may be quite different, or they may vanish. With five 5f electrons plutonium's real moment is about 1 μB at most, and with six it is zero, so a larger spin here doesn't mean a larger real moment.", "In our tests on five chlorides and bromides, the gap in r²SCAN with a U was up to 1.5 eV too narrow.", "With spin–orbit coupling a gap in r²SCAN+U is usually too narrow, so it needn't be nearer the real one than the gap without."], "caution": "Some of these results are doubtful; see the notes after them.", "values": {"magnetic_order": "antiferromagnetic", "kind_of_order_is_decided_in_this_method": true, "net_moment_μB_per_formula_unit": 0.0, "site_moments_μB": {"Mn": [4.5, -4.5], "Pu": [4.72, -4.72], "Cl": [0.04, -0.04]}, "with_spin_orbit": {"sizes_of_spin_moments_μB": {"Mn": 4.5, "Pu": 4.56}}, "without_it_on_the_same_k_points": {"sizes_of_spin_moments_μB": {"Mn": 4.5, "Pu": 4.72}}, "list_of_orders": [{"order": "the ground state's order (spins opposed in all of the Mn–Pu pairs at 4.00 Å and none at 6.79 Å)", "energy_meV_per_magnetic_atom": -3.6}, {"order": "spins opposed in all of the Mn–Pu pairs at 4.00 Å and half at 6.79 Å", "energy_meV_per_magnetic_atom": -3.4}, {"order": "Mn opposed to Pu (spins opposed in all of the Mn–Pu pairs at 4.00 Å and all at 6.79 Å)", "energy_meV_per_magnetic_atom": -3.3}, {"order": "spins opposed in 2/3 of the Mn–Pu pairs at 4.00 Å and all at 6.79 Å", "energy_meV_per_magnetic_atom": -2.3}, {"order": "parallel spins", "energy_meV_per_magnetic_atom": 0}]}, "structure": {"cell": {"a": 6.906, "c": 13.63}, "sites": [["Mn", "2c", "1/3", "2/3", 0.25], ["In", "2b", 0, 0, 0], ["Pu", "2d", "2/3", "1/3", 0.25], ["Cl", "12i", 0.0201, 0.3778, 0.1412]], "relaxed_in": "r²SCAN+U (U = 1.7 eV on Mn and 1 eV on Pu)", "starting_structure": "a calculated one from the Alexandria database"}, "ground_state": {"method": "r²SCAN+U", "program": "dft", "energy_above_hull_meV_per_atom": 34}, "notes_on_the_results": {"notes": ["By their coarse meshes of k-points, the list's energies can be several meV off.", "Spins are opposed in all of the Mn–Pu pairs at 3.99 Å. The spins form alternating (100) layers, 2.0 to 4.0 Å apart.", "This is the lowest state found from 19 collinear starts. The list's distances and energies, per Mn or Pu atom, are from rougher runs with fewer k-points, on the structure relaxed from parallel spins. With the two compared states relaxed and with the full k-points, this state lies 3.7 meV per Mn or Pu atom below parallel spins. The list leaves out further states, from −2.3 up.", "An order of the f orbitals strains the crystal by up to 0.2% and shifts atoms by up to 0.02 Å, which is averaged out in the structure that is given.", "The electrons with a U may settle in several states, and this is the lowest that a search found in this cell. The orbitals with a U have less symmetry than the starting structure, and the atoms were free to follow. A run that starts from free atoms' orbitals, with high parallel spins, ends instead in a metal. That lies 55 meV per atom above the lowest state that a search of the orbitals finds, with both on a starting guess that a learned potential had relaxed and DFT hadn't."]}}